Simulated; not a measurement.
{"material": "amorphous SiO₂/largely crystalline HfO₂ with an oxide layer of Tl", "family": "dipole layers between amorphous silica and largely crystalline hafnia", "design": {"dopant": "Tl", "codopant": null, "share": 50}, "added_cations_1e14_per_cm2": {"Tl": 7.26}, "method": "Learned potentials made this structure. NEP89 quenched the two films, and PET-MAD relaxed them, and then, with every mass set to 25 u, melted the middle of the stack at 5000 K, held it at 3200 K for 4.5 ps, cooled it to 1400 K in 9 ps and then to 100 K, and relaxed it. r²SCAN at 500 eV (PAW, Γ point, dipole correction) then relaxed it for up to 12 steps, towards 0.12 eV/Å. Atoms tagged 0 stayed where the potentials put them, and those tagged 2 moved as one body. The undoped stacks' and crystalline oxides' values were calculated beforehand in the DFT code, with the same PAW files. A threshold shift is the vacuum step of a blank, which is the same stack with a layer of HfO₂, less this stack's.", "check_against_measurements": "This method missed its check: for six elements, differences between mean shifts were 0.32 V off, where 0.25 was allowed and predicting no change gives 0.44. That supports a large change's direction, and not its size. The other quantities are unchecked. No measured shift was compared for Tl.", "limits": "There is no silicon channel, gate metal or fixed charge, and the layer was put at the interface by hand. The potentials have no explicit long-range electrostatics. PET-MAD's energies favour large dipoles more than r²SCAN's do, so it probably exaggerates differences between layers. The slab's free faces can set its gap. The melt's height is fixed by an assumed volume for each oxide, which the added thickness mostly repeats.", "note": "This is one small glass. Its step scatters from glass to glass by 0.6 to 1.2 V, depending on the layer, so only the mean of many is a prediction. A state's shares are as the DFT code divides it among the atoms, and another division would give other shares.", "zero_of_the_shifts": "The blank only adds HfO₂ to HfO₂, which should shift nothing, yet its vacuum step lies 0.26 ± 0.05 V from that of the stack with no layer, for an unknown cause. So the zero of these shifts is unsure by about that much, and those from the blank were mostly more negative than the measured ones.", "threshold_shift_of_all_cells_V": {"mean": -1.111, "standard_error": 0.082, "cells": 122, "mean_from_the_stack_with_no_layer": -0.859}, "r2SCAN": {"vacuum_step_hafnia_less_silica_eV": -1.131, "slab_gap_eV": 2.584, "highest_filled_state_shares": {"O": 0.47, "Si": 0.01, "Hf": 0.04, "Tl": 0.49}, "lowest_empty_state_shares": {"O": 0.24, "Si": 0.01, "Hf": 0.03, "Tl": 0.73}, "threshold_shift_V": 0.364, "largest_force_left_eV_per_angstrom": 0.083, "dopants": {"Tl": {"effective_coordination_number": 3.44, "oxygen_bond_angstrom": 2.6, "share_of_its_oxygens_on_Si": 0.58, "share_of_its_oxygens_on_Hf": 0.54}}, "Si_O_Si_bridges": 45, "oxygens_on_one_Si": 6, "O_O_bonds": 0}, "structure_from_the_learned_potentials": {"cell_angstrom": [10.5, 10.5, 29.0], "elements": "O Si Si O O Si Si O O Si O O O O O O Si Si O O O O O Si O O O O O Si O O Si Si Si O O O O O Si O Si O O Si O Si O O O O O O Si Si Si O Si O Si O O O O O Si Si Si O O O O O Hf O O O O O Hf O Hf O Hf O O O O Hf O O O O O Hf O Hf Hf O Hf O O Hf Hf O O O O Hf O O Hf O O Hf Hf O Hf Hf O Hf Hf O O O Hf O O O O Hf O Hf O O Hf Hf O O O O O O Tl O O Tl Tl Tl O Tl Tl O Tl Tl", "tags": "100010010110110111110011000011111010011100101100100110011100101100100111222212212121221211222221122221211212112212211212111111212112211222111111111111111111", "positions_angstrom": [[3.052, 2.158, 12.509], [0.858, 0.258, 6.506], [0.683, 7.931, 6.158], [0.767, 7.976, 7.789], [9.347, 3.276, 13.541], [5.648, 7.048, 6.413], [1.409, 3.101, 6.572], [4.472, 6.224, 12.646], [6.904, 7.275, 5.361], [3.578, 1.044, 11.467], [10.012, 9.663, 12.576], [8.52, 2.298, 8.034], [9.882, 1.8, 15.897], [5.15, 0.52, 11.476], [2.857, 6.079, 7.878], [2.733, 10.187, 11.867], [2.893, 6.281, 13.092], [10.196, 3.127, 14.961], [6.204, 9.481, 9.412], [2.105, 8.677, 9.837], [10.346, 3.455, 6.313], [1.143, 9.414, 5.624], [3.802, 3.366, 14.655], [9.275, 9.279, 11.236], [4.306, 6.373, 5.757], [8.108, 4.556, 6.812], [7.948, 8.412, 7.445], [8.141, 2.042, 5.561], [8.743, 2.925, 10.742], [7.772, 2.676, 9.439], [9.041, 7.658, 11.189], [2.478, 4.404, 10.078], [5.046, 6.854, 11.246], [8.178, 8.204, 5.825], [6.459, 0.132, 10.534], [1.36, 10.481, 8.029], [1.685, 6.778, 5.631], [3.179, 1.646, 10.003], [4.408, 8.343, 11.181], [2.184, 7.47, 12.178], [8.206, 0.493, 6.114], [6.148, 6.028, 7.561], [8.352, 3.599, 12.224], [6.993, 0.261, 7.209], [2.614, 6.746, 14.592], [2.819, 8.672, 11.259], [1.627, 2.932, 8.158], [8.802, 3.104, 6.638], [10.099, 9.55, 9.818], [5.395, 8.51, 7.142], [6.852, 3.969, 9.064], [8.528, 5.206, 11.886], [4.533, 6.077, 9.946], [9.749, 0.4, 6.629], [2.838, 5.842, 6.284], [2.821, 3.018, 9.23], [8.124, 6.391, 10.836], [6.626, 6.857, 11.252], [6.639, 9.308, 7.878], [1.596, 1.596, 5.938], [2.639, 3.343, 13.578], [2.412, 4.269, 5.999], [7.785, 10.088, 11.32], [6.756, 1.495, 9.774], [9.667, 7.594, 5.635], [8.064, 9.692, 5.12], [3.532, 5.206, 9.072], [0.899, 9.18, 8.88], [7.376, 5.182, 8.13], [8.248, 6.04, 9.241], [1.222, 2.944, 14.34], [4.097, 3.763, 8.478], [4.674, 6.55, 22.069], [4.344, 8.299, 23.88], [3.195, 10.05, 23.454], [7.152, 4.8, 23.834], [6.11, 4.867, 20.237], [9.597, 8.303, 23.877], [7.195, 10.053, 21.874], [1.331, 5.979, 17.958], [0.531, 1.3, 22.348], [9.152, 6.7, 17.946], [5.788, 4.799, 22.355], [1.071, 10.288, 18.09], [3.198, 3.049, 23.452], [1.9, 4.805, 23.83], [4.151, 5.464, 16.602], [7.201, 6.544, 21.872], [6.088, 3.371, 18.132], [7.608, 10.017, 19.621], [4.671, 3.05, 22.061], [4.67, 10.053, 22.069], [9.922, 6.553, 22.064], [1.899, 1.3, 23.82], [9.596, 4.805, 23.88], [2.12, 10.308, 19.824], [6.183, 8.249, 20.253], [8.451, 6.55, 23.457], [5.786, 1.302, 22.359], [9.594, 1.296, 23.876], [8.45, 3.051, 23.462], [6.518, 9.596, 18.023], [1.946, 3.054, 21.868], [2.06, 3.057, 19.704], [2.768, 6.917, 16.596], [7.201, 3.05, 21.876], [3.32, 4.713, 20.128], [9.922, 3.054, 22.072], [0.903, 8.019, 16.522], [10.117, 1.19, 17.929], [9.916, 10.05, 22.059], [7.155, 8.3, 23.826], [10.154, 4.861, 18.008], [1.946, 10.047, 21.867], [1.95, 6.55, 21.867], [7.212, 3.059, 19.728], [7.605, 6.536, 19.704], [4.34, 1.304, 23.88], [5.045, 8.291, 18.514], [3.198, 6.549, 23.455], [3.641, 6.776, 18.681], [4.656, 4.805, 18.456], [2.098, 6.305, 19.858], [0.661, 1.341, 20.21], [0.682, 4.832, 20.159], [8.569, 4.603, 19.306], [0.537, 4.804, 22.353], [4.088, 8.418, 16.648], [1.903, 8.302, 23.824], [10.011, 4.423, 15.955], [1.038, 8.219, 19.959], [8.449, 10.049, 23.456], [7.152, 1.304, 23.835], [10.369, 8.376, 18.203], [8.712, 8.304, 19.875], [4.342, 4.796, 23.875], [0.535, 8.304, 22.349], [5.784, 8.301, 22.356], [3.24, 3.408, 18.064], [6.244, 1.233, 20.206], [6.301, 6.576, 18.186], [8.514, 1.519, 19.105], [9.085, 9.869, 17.862], [3.224, 1.439, 19.803], [7.474, 7.803, 16.266], [6.936, 3.048, 12.689], [2.3, 4.788, 12.871], [5.805, 4.645, 14.888], [4.386, 9.951, 14.932], [7.365, 1.045, 13.851], [0.536, 3.011, 18.183], [4.964, 1.184, 18.046], [2.668, 1.968, 16.329], [3.739, 9.321, 19.468], [10.252, 6.789, 14.222], [0.949, 10.14, 14.311]]}, "structure_after_r2SCAN": {"cell_angstrom": [10.5, 10.5, 29.0], "elements": "O Si Si O O Si Si O O Si O O O O O O Si Si O O O O O Si O O O O O Si O O Si Si Si O O O O O Si O Si O O Si O Si O O O O O O Si Si Si O Si O Si O O O O O Si Si Si O O O O O Hf O O O O O Hf O Hf O Hf O O O O Hf O O O O O Hf O Hf Hf O Hf O O Hf Hf O O O O Hf O O Hf O O Hf Hf O Hf Hf O Hf Hf O O O Hf O O O O Hf O Hf O O Hf Hf O O O O O O Tl O O Tl Tl Tl O Tl Tl O Tl Tl", "tags": "100010010110110111110011000011111010011100101100100110011100101100100111222212212121221211222221122221211212112212211212111111212112211222111111111111111111", "positions_angstrom": [[3.214, 2.206, 12.342], [0.858, 0.258, 6.506], [0.683, 7.931, 6.158], [0.767, 7.976, 7.789], [9.65, 3.384, 13.367], [5.648, 7.048, 6.413], [1.409, 3.101, 6.572], [4.62, 6.286, 12.507], [6.904, 7.275, 5.361], [3.691, 1.049, 11.346], [10.074, 9.673, 12.608], [8.52, 2.298, 8.034], [10.186, 1.984, 15.721], [5.234, 0.503, 11.437], [2.857, 6.079, 7.878], [2.812, 10.216, 11.74], [3.033, 6.3, 12.901], [10.505, 3.282, 14.771], [6.278, 9.494, 9.414], [2.155, 8.681, 9.75], [10.346, 3.455, 6.313], [1.143, 9.414, 5.624], [4.088, 3.604, 14.344], [9.352, 9.262, 11.263], [4.306, 6.373, 5.757], [8.108, 4.556, 6.812], [7.948, 8.412, 7.445], [8.141, 2.042, 5.561], [8.876, 2.971, 10.654], [7.819, 2.702, 9.439], [9.166, 7.636, 11.171], [2.593, 4.353, 10.027], [5.153, 6.905, 11.097], [8.178, 8.204, 5.825], [6.56, 0.124, 10.546], [1.36, 10.481, 8.029], [1.685, 6.778, 5.631], [3.318, 1.614, 9.86], [4.489, 8.375, 11.003], [2.3, 7.502, 12.046], [8.206, 0.493, 6.114], [6.148, 6.028, 7.561], [8.523, 3.59, 12.161], [6.993, 0.261, 7.209], [2.762, 6.721, 14.403], [2.911, 8.704, 11.138], [1.627, 2.932, 8.158], [8.802, 3.104, 6.638], [10.141, 9.567, 9.839], [5.395, 8.51, 7.142], [6.852, 3.969, 9.064], [8.51, 5.203, 11.82], [4.632, 6.05, 9.85], [9.749, 0.4, 6.629], [2.838, 5.842, 6.284], [2.902, 2.994, 9.138], [8.214, 6.406, 10.776], [6.727, 6.96, 11.104], [6.639, 9.308, 7.878], [1.596, 1.596, 5.938], [2.87, 3.454, 13.346], [2.412, 4.269, 5.999], [7.858, 10.042, 11.337], [6.86, 1.497, 9.816], [9.667, 7.594, 5.635], [8.064, 9.692, 5.12], [3.599, 5.184, 9.014], [0.899, 9.18, 8.88], [7.376, 5.182, 8.13], [8.312, 6.029, 9.186], [1.515, 3.041, 14.176], [4.137, 3.764, 8.342], [5.227, 6.786, 21.675], [4.897, 8.535, 23.486], [3.748, 10.286, 23.06], [7.706, 5.036, 23.439], [6.628, 5.112, 19.847], [10.15, 8.538, 23.483], [7.748, 10.289, 21.48], [1.844, 6.198, 17.599], [1.085, 1.536, 21.953], [9.653, 6.922, 17.64], [6.341, 5.035, 21.961], [1.575, 10.478, 17.75], [3.751, 3.285, 23.057], [2.454, 5.041, 23.436], [4.653, 5.738, 16.234], [7.754, 6.78, 21.478], [6.642, 3.633, 17.721], [8.101, 10.255, 19.237], [5.224, 3.286, 21.667], [5.223, 10.288, 21.675], [10.476, 6.789, 21.67], [2.452, 1.536, 23.426], [10.149, 5.041, 23.486], [2.683, 10.53, 19.439], [6.703, 8.478, 19.841], [9.004, 6.786, 23.063], [6.34, 1.538, 21.964], [10.147, 1.532, 23.481], [9.003, 3.287, 23.068], [7.029, 9.836, 17.609], [2.499, 3.29, 21.473], [2.637, 3.296, 19.305], [3.226, 7.134, 16.28], [7.755, 3.286, 21.482], [3.858, 4.952, 19.735], [10.475, 3.29, 21.678], [1.322, 8.258, 16.2], [10.65, 1.435, 17.73], [10.469, 10.286, 21.665], [7.708, 8.536, 23.432], [10.658, 5.081, 17.72], [2.499, 10.283, 21.473], [2.504, 6.785, 21.473], [7.718, 3.299, 19.355], [8.127, 6.772, 19.315], [4.894, 1.54, 23.486], [5.567, 8.526, 18.096], [3.751, 6.785, 23.061], [4.164, 7.029, 18.326], [5.199, 5.061, 18.062], [2.63, 6.536, 19.481], [1.196, 1.579, 19.794], [1.216, 5.059, 19.781], [9.087, 4.82, 18.993], [1.09, 5.04, 21.959], [4.563, 8.645, 16.243], [2.456, 8.538, 23.43], [10.364, 4.617, 15.706], [1.569, 8.447, 19.613], [9.003, 10.285, 23.062], [7.705, 1.54, 23.441], [10.84, 8.637, 17.914], [9.231, 8.544, 19.524], [4.896, 5.032, 23.48], [1.089, 8.539, 21.955], [6.337, 8.537, 21.961], [3.811, 3.632, 17.666], [6.732, 1.466, 19.799], [6.814, 6.796, 17.789], [9.035, 1.772, 18.848], [9.575, 10.143, 17.589], [3.77, 1.666, 19.394], [7.914, 7.985, 15.855], [7.207, 2.888, 12.709], [2.43, 4.841, 12.601], [6.191, 4.776, 14.501], [4.822, 10.3, 14.638], [7.976, 0.934, 13.93], [1.108, 3.258, 17.796], [5.54, 1.456, 17.601], [3.116, 2.132, 16.032], [4.289, 9.556, 19.077], [10.543, 6.903, 14.127], [1.208, 10.21, 14.276]]}, "run_times": ["melt and quench of 2 cells with the learned potential PET-MAD, 64 runs (156 atoms): 1,839 to 5,260 s each on 4 vCPUs (AMD EPYC, Intel Xeon).", "r²SCAN relaxation, 122 runs (156 atoms): 89 to 1,435 s each on 16 vCPUs (AMD EPYC, Intel Xeon).", "HSE06 single point, 4 runs (156 atoms): 441 to 870 s each on 16 vCPUs (AMD EPYC, Intel Xeon)."]}